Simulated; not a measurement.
{"material": "amorphous SiO₂/largely crystalline HfO₂ with an oxide layer of 75% Lu and 25% Gd", "family": "dipole layers between amorphous silica and largely crystalline hafnia", "design": {"dopant": "Lu", "codopant": "Gd", "share": 25}, "added_cations_1e14_per_cm2": {"Gd": 1.81, "Lu": 5.44}, "method": "Learned potentials made this structure. NEP89 quenched the two films, and PET-MAD relaxed them, and then, with every mass set to 25 u, melted the middle of the stack at 5000 K, held it at 3200 K for 4.5 ps, cooled it to 1400 K in 9 ps and then to 100 K, and relaxed it. r²SCAN in VASP at 420 eV (PAW, Γ point, dipole correction) then relaxed it for up to 12 steps, towards 0.12 eV/Å. Atoms tagged 0 stayed where the potentials put them, and those tagged 2 moved as one body. A threshold shift is the vacuum step of a blank, which is the same stack with a layer of HfO₂, less this stack's. The learned potential is poor for open 4f shells, so it melted Y in place of Gd, and only the DFT relaxation tells the two apart. There Gd is trivalent, with its 4f electrons held in the core, so their levels are left out of the gap. Our DFT code has no PAW file of Eu, Gd or Yb with 4f in the core, so VASP calculated these cells. The undoped ones are our DFT code's.", "check_against_measurements": "This method missed its check: for six elements, differences between mean shifts were 0.32 V off, where 0.25 was allowed and predicting no change gives 0.44. That supports a large change's direction, and not its size. The other quantities are unchecked. Measured with Gd alone, in other stacks: about −0.35 V from a cap of unknown dose, though +0.11 V without the gate's silicon overlayer (Caraveo-Frescas et al., Applied Physics Letters, 2012). No measured shift was compared for Lu.", "limits": "There is no silicon channel, gate metal or fixed charge, and the layer was put at the interface by hand. The potentials have no explicit long-range electrostatics. PET-MAD's energies favour large dipoles more than r²SCAN's do, so it probably exaggerates differences between layers. The slab's free faces can set its gap. The melt's height is fixed by an assumed volume for each oxide, which the added thickness mostly repeats.", "note": "This is one small glass. Its step scatters from glass to glass by 0.6 to 1.2 V, depending on the layer, so only the mean of many is a prediction. A state's shares are of its weight inside VASP's PAW spheres, and another division would give other shares.", "zero_of_the_shifts": "The blank only adds HfO₂ to HfO₂, which should shift nothing, yet its vacuum step lies 0.26 ± 0.05 V from that of the stack with no layer, for an unknown cause. So the zero of these shifts is unsure by about that much, and those from the blank were mostly more negative than the measured ones.", "threshold_shift_of_all_cells_V": {"mean": -0.373, "standard_error": 0.072, "cells": 128, "mean_from_the_stack_with_no_layer": -0.108}, "r2SCAN": {"vacuum_step_hafnia_less_silica_eV": -0.914, "slab_gap_eV": 4.48, "highest_filled_state_shares": {"O": 0.94, "Si": 0.0, "Hf": 0.05, "Lu": 0.01, "Gd": 0.0}, "lowest_empty_state_shares": {"O": 0.15, "Si": 0.0, "Hf": 0.85, "Lu": 0.0, "Gd": 0.0}, "threshold_shift_V": -1.009, "largest_force_left_eV_per_angstrom": 0.889, "dopants": {"Gd": {"effective_coordination_number": 4.92, "oxygen_bond_angstrom": 2.304, "share_of_its_oxygens_on_Si": 0.82, "share_of_its_oxygens_on_Hf": 0.27}, "Lu": {"effective_coordination_number": 5.06, "oxygen_bond_angstrom": 2.181, "share_of_its_oxygens_on_Si": 0.46, "share_of_its_oxygens_on_Hf": 0.62}}, "Si_O_Si_bridges": 41, "oxygens_on_one_Si": 14, "O_O_bonds": 0}, "structure_from_the_learned_potentials": {"cell_angstrom": [10.5, 10.5, 29.0], "elements": "O O O O O Si O Si O O O O Si O Si O Si O Si O O O O Si O Si Si Si O Si O O O Si O Si Si O Si Si O O Si O O Si O Si O O O O O O O Si Si O O O O Si O O O O O O Si O O Si O O O O Hf O Hf Hf Hf Hf O O O O O O O Hf O O O O O O Hf O Hf Hf O O O O O O Hf O O O O Hf O Hf O O O Hf O Hf O O O O Hf O O O O O Hf Hf Hf O O Hf Hf O O Hf O Hf Hf Hf O O O O Lu Lu O O Lu O Lu O Lu O Gd O O Gd Lu O", "tags": "11101000101010011001111111101001000111111101001000110011101000000100001011211122222121222121112122121111212211212121222222112212221211111211211211111111111111111111", "positions_angstrom": [[3.442, 2.106, 9.941], [2.601, 7.548, 9.749], [2.684, 8.896, 11.938], [7.817, 4.798, 7.993], [1.856, 1.973, 12.138], [1.522, 1.25, 6.242], [5.402, 3.393, 7.736], [4.64, 0.647, 6.373], [6.032, 0.073, 12.993], [2.52, 8.545, 5.422], [4.537, 4.685, 9.764], [1.077, 5.396, 6.723], [4.211, 0.734, 9.407], [9.558, 6.74, 7.954], [8.636, 4.002, 6.837], [9.409, 1.275, 9.563], [2.292, 7.502, 11.338], [3.071, 0.876, 6.128], [10.462, 2.067, 8.596], [5.092, 0.005, 15.738], [6.663, 3.294, 10.982], [7.487, 6.875, 9.474], [9.19, 1.719, 12.45], [9.885, 6.198, 11.601], [8.025, 0.953, 14.75], [9.422, 1.428, 14.136], [3.501, 0.012, 15.345], [1.106, 8.886, 6.14], [8.582, 7.188, 11.816], [4.436, 5.568, 5.741], [0.708, 10.421, 5.679], [0.841, 2.832, 9.744], [4.964, 9.688, 5.74], [10.241, 6.297, 6.535], [1.336, 2.779, 5.637], [6.329, 10.061, 11.513], [3.104, 4.836, 12.478], [4.562, 4.112, 12.334], [5.544, 4.416, 11.032], [9.285, 0.607, 11.075], [3.177, 6.463, 12.313], [9.452, 5.305, 10.223], [2.011, 4.146, 6.269], [0.022, 10.208, 11.452], [1.316, 8.785, 7.766], [4.153, 4.334, 8.221], [0.257, 0.495, 14.358], [5.995, 3.208, 6.212], [0.04, 7.7, 5.757], [4.352, 5.691, 7.362], [0.733, 7.053, 11.465], [8.916, 5.461, 16.194], [7.597, 3.036, 6.106], [9.241, 5.176, 5.867], [2.96, 10.198, 9.34], [2.109, 2.738, 10.725], [7.143, 7.132, 11.036], [9.753, 3.099, 7.578], [6.246, 8.43, 11.329], [5.626, 4.54, 5.347], [3.855, 8.33, 7.661], [4.02, 8.399, 6.031], [4.667, 7.1, 5.295], [5.421, 1.825, 5.608], [1.115, 1.322, 7.787], [5.269, 0.255, 10.5], [2.792, 3.655, 7.622], [5.012, 0.698, 7.958], [2.661, 8.774, 8.683], [3.067, 4.83, 5.227], [6.353, 5.781, 11.528], [8.626, 5.834, 8.923], [9.159, 5.144, 20.052], [7.125, 0.233, 17.859], [2.128, 1.972, 23.772], [8.036, 3.465, 17.734], [3.861, 9.742, 19.638], [1.496, 7.079, 16.044], [7.378, 8.369, 23.345], [2.126, 5.783, 22.249], [0.377, 8.37, 23.347], [0.378, 3.119, 23.347], [7.378, 6.896, 21.957], [0.204, 7.967, 18.095], [0.377, 9.621, 21.762], [6.88, 7.938, 16.661], [0.378, 1.648, 21.957], [5.628, 7.224, 23.771], [0.378, 4.371, 21.764], [5.306, 7.048, 17.614], [9.125, 9.663, 23.718], [5.631, 5.564, 20.179], [2.111, 5.617, 20.104], [8.347, 8.066, 19.073], [9.126, 1.972, 23.77], [10.455, 2.707, 18.608], [3.878, 8.369, 23.348], [7.376, 1.646, 21.956], [9.908, 3.786, 16.849], [5.627, 5.783, 22.249], [3.352, 1.286, 14.284], [3.853, 0.875, 18.355], [5.414, 8.515, 19.126], [1.375, 2.883, 16.506], [2.127, 7.222, 23.773], [9.128, 0.021, 20.131], [5.626, 0.534, 22.246], [9.127, 7.222, 23.772], [1.957, 0.332, 20.059], [2.315, 8.389, 19.404], [3.875, 4.369, 21.766], [0.364, 9.476, 19.566], [7.377, 9.62, 21.761], [2.01, 6.84, 18.034], [3.875, 9.619, 21.764], [9.916, 5.09, 12.731], [2.125, 9.664, 23.721], [2.126, 0.534, 22.247], [0.378, 6.897, 21.958], [9.127, 0.534, 22.246], [5.627, 1.973, 23.772], [5.626, 4.415, 23.723], [3.594, 7.95, 17.049], [6.983, 5.816, 17.986], [7.377, 3.118, 23.347], [3.877, 1.647, 21.958], [0.392, 0.078, 17.928], [3.877, 6.895, 21.961], [7.375, 4.37, 21.764], [2.124, 4.414, 23.724], [7.314, 4.518, 19.452], [9.127, 5.783, 22.248], [7.332, 9.63, 19.622], [9.189, 8.786, 16.012], [3.773, 5.618, 18.114], [1.76, 1.592, 18.07], [3.933, 4.42, 19.674], [9.127, 4.412, 23.72], [5.651, 0.372, 20.146], [5.654, 1.623, 17.981], [5.628, 9.664, 23.72], [0.557, 4.254, 19.692], [8.748, 7.246, 17.262], [3.877, 3.118, 23.348], [2.808, 9.194, 14.636], [7.84, 10.429, 11.048], [5.607, 2.677, 16.317], [5.124, 6.062, 15.755], [1.664, 10.437, 12.702], [0.775, 9.237, 16.18], [9.867, 2.884, 14.787], [0.537, 5.214, 17.915], [7.254, 9.84, 15.907], [5.608, 3.199, 19.217], [1.671, 2.732, 14.437], [2.406, 3.114, 19.367], [6.745, 4.569, 16.012], [2.253, 4.291, 11.215], [5.688, 1.858, 14.176], [2.373, 0.321, 16.469], [6.968, 3.646, 14.094], [8.233, 3.815, 12.409], [3.299, 7.027, 15.004], [2.582, 4.595, 13.986]]}, "structure_after_r2SCAN": {"cell_angstrom": [10.5, 10.5, 29.0], "elements": "O O O O O Si O Si O O O O Si O Si O Si O Si O O O O Si O Si Si Si O Si O O O Si O Si Si O Si Si O O Si O O Si O Si O O O O O O O Si Si O O O O Si O O O O O O Si O O Si O O O O Hf O Hf Hf Hf Hf O O O O O O O Hf O O O O O O Hf O Hf Hf O O O O O O Hf O O O O Hf O Hf O O O Hf O Hf O O O O Hf O O O O O Hf Hf Hf O O Hf Hf O O Hf O Hf Hf Hf O O O O Lu Lu O O Lu O Lu O Lu O Gd O O Gd Lu O", "tags": "11101000101010011001111111101001000111111101001000110011101000000100001011211122222121222121112122121111212211212121222222112212221211111211211211111111111111111111", "positions_angstrom": [[3.433, 2.099, 9.926], [2.559, 7.474, 9.666], [2.682, 8.937, 11.726], [7.817, 4.798, 7.993], [1.648, 1.94, 11.978], [1.522, 1.25, 6.242], [5.402, 3.393, 7.736], [4.64, 0.647, 6.373], [6.032, -0.231, 13.046], [2.52, 8.545, 5.422], [4.543, 4.668, 9.763], [1.077, 5.396, 6.723], [4.213, 0.717, 9.413], [9.558, 6.74, 7.954], [8.636, 4.002, 6.837], [9.37, 1.222, 9.461], [2.284, 7.499, 11.258], [3.071, 0.876, 6.128], [10.462, 2.067, 8.596], [4.702, 0.055, 15.558], [6.585, 3.112, 10.923], [7.492, 6.863, 9.492], [9.012, 1.475, 12.2], [9.912, 6.157, 11.618], [7.809, 0.886, 14.593], [9.188, 1.211, 13.878], [3.136, -0.02, 15.089], [1.106, 8.886, 6.14], [8.568, 7.095, 11.865], [4.436, 5.568, 5.741], [0.708, 10.421, 5.679], [0.799, 2.904, 9.686], [4.964, 9.688, 5.74], [10.241, 6.297, 6.535], [1.336, 2.779, 5.637], [6.272, 9.894, 11.494], [3.106, 4.845, 12.397], [4.533, 4.043, 12.295], [5.55, 4.302, 11.003], [9.193, 0.401, 10.88], [3.201, 6.472, 12.222], [9.451, 5.297, 10.224], [2.011, 4.146, 6.269], [-0.043, 10.01, 11.189], [1.316, 8.785, 7.766], [4.153, 4.334, 8.221], [-0.055, 0.203, 14.057], [5.995, 3.208, 6.212], [0.04, 7.7, 5.757], [4.352, 5.691, 7.362], [0.73, 7.058, 11.482], [8.474, 5.382, 15.725], [7.597, 3.036, 6.106], [9.241, 5.176, 5.867], [2.954, 10.198, 9.327], [2.07, 2.739, 10.643], [7.141, 7.03, 11.06], [9.753, 3.099, 7.578], [6.151, 8.261, 11.342], [5.626, 4.54, 5.347], [3.855, 8.33, 7.661], [4.02, 8.399, 6.031], [4.667, 7.1, 5.295], [5.421, 1.825, 5.608], [1.115, 1.322, 7.787], [5.204, 0.211, 10.572], [2.792, 3.655, 7.622], [5.012, 0.698, 7.958], [2.661, 8.774, 8.683], [3.067, 4.83, 5.227], [6.432, 5.614, 11.503], [8.626, 5.834, 8.923], [8.674, 5.012, 19.433], [6.73, 0.196, 17.277], [1.599, 1.852, 23.102], [7.585, 3.379, 17.206], [3.297, 9.523, 18.959], [1.266, 7.089, 15.595], [6.849, 8.25, 22.675], [1.597, 5.663, 21.579], [-0.152, 8.251, 22.677], [-0.151, 2.999, 22.677], [6.849, 6.777, 21.287], [-0.267, 7.756, 17.48], [-0.152, 9.501, 21.092], [6.493, 8.131, 16.863], [-0.151, 1.528, 21.287], [5.1, 7.105, 23.101], [-0.151, 4.251, 21.094], [4.932, 6.881, 17.545], [8.596, 9.544, 23.048], [5.087, 5.492, 19.446], [1.615, 5.48, 19.464], [8.214, 7.984, 18.831], [8.598, 1.852, 23.1], [9.929, 2.555, 18.043], [3.349, 8.25, 22.678], [6.848, 1.527, 21.286], [9.465, 3.66, 16.327], [5.098, 5.663, 21.579], [2.99, 1.255, 14.031], [3.335, 0.781, 17.834], [4.96, 8.311, 18.992], [0.97, 2.73, 16.062], [1.598, 7.103, 23.103], [8.555, -0.027, 19.516], [5.098, 0.414, 21.576], [8.598, 7.103, 23.102], [1.454, 0.221, 19.445], [1.679, 8.245, 18.96], [3.346, 4.249, 21.096], [-0.333, 9.245, 19.003], [6.848, 9.5, 21.091], [1.556, 6.724, 17.6], [3.346, 9.5, 21.094], [10.025, 5.007, 12.702], [1.596, 9.545, 23.051], [1.598, 0.414, 21.577], [-0.151, 6.778, 21.288], [8.598, 0.415, 21.576], [5.098, 1.854, 23.102], [5.098, 4.295, 23.053], [3.294, 7.976, 16.948], [6.674, 5.742, 17.549], [6.848, 2.999, 22.677], [3.349, 1.527, 21.288], [-0.198, -0.134, 17.38], [3.348, 6.776, 21.291], [6.846, 4.25, 21.094], [1.595, 4.294, 23.054], [6.86, 4.313, 18.896], [8.599, 5.664, 21.578], [6.822, 9.466, 18.932], [8.645, 8.53, 15.528], [3.272, 5.454, 17.491], [1.216, 1.356, 17.629], [3.42, 4.201, 19.021], [8.598, 4.293, 23.05], [5.19, 0.283, 19.444], [5.158, 1.43, 17.417], [5.099, 9.545, 23.05], [0.082, 4.089, 19.093], [8.322, 7.12, 16.915], [3.348, 2.999, 22.678], [2.704, 9.13, 14.273], [7.747, 10.2, 10.876], [5.168, 2.696, 15.83], [4.972, 6.23, 15.489], [1.529, 10.385, 12.493], [0.237, 9.076, 15.69], [9.617, 2.771, 14.285], [0.084, 5.065, 17.338], [6.81, 9.664, 15.364], [5.109, 3.071, 18.617], [1.421, 2.83, 14.088], [1.872, 2.963, 18.824], [6.358, 4.547, 15.624], [2.253, 4.281, 11.152], [5.405, 1.896, 13.772], [1.853, 0.093, 16.074], [6.838, 3.584, 13.814], [8.314, 3.679, 12.278], [3.142, 7.083, 14.788], [2.53, 4.605, 13.873]]}, "run_times": ["melt and quench of 2 cells with the learned potential PET-MAD, 64 runs (164 atoms): 4,223 to 5,994 s each on 4 vCPUs (AMD EPYC).", "r²SCAN relaxation in VASP, 128 runs (164 atoms): 2,207 to 19,687 s each on 16 vCPUs (AMD EPYC, Intel Xeon).", "HSE06 single point in VASP, 4 runs (164 atoms): 1,446 to 2,193 s each on 16 vCPUs (AMD EPYC)."]}